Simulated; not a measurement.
{"formula": "Tb3ReO7", "space_group": "Amm2", "property": "magnetic ground state among collinear orders", "method": {"name": "r²SCAN", "program": "our DFT code", "known_error": "On insulators without a U in our tests, it told rightly whether a magnet has a net moment or is an antiferromagnet in 124 of 135, missed measured ordered moments by 0.4 μB on average, and gave an order to 9 of 22 that really have none. Its competing phases and elements may have used one too. Put on one zero, their energies agreed within 0.13 meV per atom in nine of ten, but about one magnetic run in fifty ended in another state."}, "notes": ["The moments are spins alone, and a site's is that within a sphere whose radius is about 0.4 of its atom's shortest bond. That holds only a third to three quarters of a 4d or 5d ion's spin.", "A label such as O2 counts that element's sites, in the structure's order.", "Tb is calculated as trivalent, with its 4f electrons held in the core, so their moment and levels are left out. Its PAW file is pslibrary's, regenerated with an added f projector that was set by agreement with VASP.", "Tb's filled 4f level can really lie above the anions' bands, and narrow the gap greatly."], "caution": "Some of these results are doubtful; see the notes after them.", "structure": {"cell": {"a": 7.385, "b": 10.467, "c": 7.446}, "sites": [["Tb", "4c", 0.247, 0, 0], ["Tb", "4d", 0, 0.222, 0.3356], ["Tb", "4e", 0.5, 0.2264, 0.749], ["Re", "4c", 0.2517, 0, 0.5435], ["O", "2a", 0, 0, 0.4537], ["O", "2b", 0.5, 0, 0.6489], ["O", "4d", 0, 0.1349, 0.0639], ["O", "4e", 0.5, 0.1323, 0.0239], ["O", "8f", 0.2119, 0.1259, 0.7421], ["O", "8f", 0.2925, 0.135, 0.3796]], "relaxed_in": "r²SCAN", "starting_structure": "a measured one from the Crystallography Open Database"}, "values": {"magnetic_order_without_4f_moments": "antiferromagnetic", "kind_of_order_is_decided_in_this_method": true, "net_moment_without_4f_moments_μB_per_formula_unit": 0.0, "site_moments_without_4f_moments_μB": {"Re": [0.82, -0.82], "O2": [0.09, -0.09], "O5": [0.03, -0.03], "O6": [0.05, -0.05]}, "list_of_orders": [{"order": "spins opposed in all of the Re–Re pairs at 3.72 Å and none at 6.38 Å", "energy_meV_per_magnetic_atom": -67}, {"order": "spins opposed in all of the Re–Re pairs at 3.72 Å and half at 6.38 Å", "energy_meV_per_magnetic_atom": -67}, {"order": "spins opposed in all of the Re–Re pairs at 3.72 Å and all at 6.38 Å", "energy_meV_per_magnetic_atom": -66}, {"order": "the ground state's order (spins opposed in half of the Re–Re pairs at 3.72 Å and half at 6.38 Å)", "energy_meV_per_magnetic_atom": -26}, {"order": "parallel spins", "energy_meV_per_magnetic_atom": 0}]}, "ground_state": {"method": "r²SCAN", "program": "our DFT code", "energy_above_hull_meV_per_atom": 32}, "notes_on_the_results": {"notes": ["By their coarse meshes of k-points, the list's energies can be several meV off.", "The crystal's relaxation began in space group Cmcm with 22 atoms in the primitive cell, and didn't keep that symmetry.", "Spins are parallel out to 3.67 Å, and opposed in all of the Re–Re pairs at 3.72 Å. The spins form (1 1 −1) layers 2.4 Å apart, two up and two down. The pairs that O bridges at over 140° are Re–O–Re at 3.72 Å (140°), all opposed.", "This is the lowest state found from 17 collinear starts. The list's distances and energies, per Re, are from rougher runs with fewer k-points, on one structure from earlier in the search, far from the final one. With the two compared states relaxed and with the full k-points, this state lies 131 meV per Re below parallel spins. The order that is lowest in the list ends 58 meV per Re above this one. The list leaves out further states, from +5.3 up. In the list, the state at 0 is a metal.", "This order ends lower than in the list, after a relaxation that strains the crystal by up to 2.5% and shifts atoms by up to 0.34 Å.", "A further run with spin–orbit coupling gave no result, since in it the electrons did not reach self-consistency.", "Without a U, the gap in r²SCAN of a compound with moments on an open d shell can be several times too narrow.", "The ground state leaves out spin–orbit coupling, which is strong on Re, and can change or remove the moments, and with them the order and any gap."]}}